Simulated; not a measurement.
{"formula": "Tl3Ho2BiTe6", "space_group": "C2/m", "property": "refractive index and optical absorption", "method": {"name": "r²SCAN+rVV10 by independent particles, moved to HSE06's gap, without excitons, local fields, phonons or spin–orbit coupling", "program": "our DFT code", "known_error": "We have no test with 4f electrons held in the core, and in our tests on 54 other crystals with direct gaps over 1.2 eV, it missed the refractive index measured below the gap by 3% on average."}, "notes": ["Coordinates of k are in the reciprocal axes of the conventional cell.", "The remaining notes are on the crystal's structure and ground state.", "Ho is calculated as trivalent, with its 4f electrons held in the core, so their moment and levels are left out. Its PAW file is pslibrary's, regenerated with an added f projector that was set by agreement with VASP.", "Without spin–orbit coupling, the gap in r²SCAN+rVV10 of a compound of Pb, Bi or Po can be far wider than the real one, as it is in PbTe and Bi₂Te₃."], "caution": "Some of these results are doubtful; see the notes after them.", "structure": {"cell": {"a": 7.681, "b": 13.312, "c": 8.415, "beta": 107.71}, "sites": [["Tl", "2a", 0, 0, 0], ["Tl", "4g", 0, 0.3344, 0], ["Ho", "4h", 0, 0.167, 0.5], ["Bi", "2d", 0, 0.5, 0.5], ["Te", "4i", 0.2323, 0, 0.717], ["Te", "8j", 0.2421, 0.3302, 0.7167]], "relaxed_in": "r²SCAN+rVV10", "starting_structure": "a calculated one from the Alexandria database"}, "values": {"refractive_index_at_long_wavelengths": 3.43, "electronic_permittivity": 11.8, "refractive_index_at_589_nm": 4.56, "refractive_index_at_589_nm_by_polarisation": {"along b": 4.38, "at 43° from c": 4.41, "at 25° from a": 4.86}, "birefringence_at_long_wavelengths": 0.086, "birefringence_at_589_nm": 0.473, "abbe_number": null, "onset_of_direct_absorption_at_1_per_μm_eV": 1.68, "onset_above_band_gap_eV": 0.92, "onset_of_direct_absorption_at_10_per_μm_eV": 2.22, "direct_absorption_at_589_nm_per_μm": 6.3, "efficiency_of_an_ideal_solar_cell_0.5_μm_thick_by_direct_absorption_percent": 10.5}, "ground_state": {"method": "r²SCAN+rVV10", "program": "our DFT code", "energy_above_hull_meV_per_atom": 6, "magnetic_order_without_4f_moments": "none"}, "notes_on_the_results": {"notes": ["Every transition is moved up by 0.20 eV, which makes the least direct gap 1.30 eV, as in HSE06. The band gap in HSE06 is 0.76 eV, and without phonons nothing is absorbed between the two.", "The transition across r²SCAN+rVV10's least direct gap, at the zone-boundary point k = (0, 0, 0.5), is forbidden or nearly so: its Kane energy 2|p|²/m is under 0.01 eV. The first transition at that point whose mean Kane energy is 1 eV or more lies 1.47 eV higher.", "Direct absorption that is under 1 per μm, but can still matter in a thick piece, begins at the least direct gap of 1.30 eV.", "Some polarisation reaches 1 per μm at 1.56 eV, and at 1.81 eV all of them do, a spread of 0.24 eV. The first polarisation lies at 47° from c and the last along a, 60° apart.", "Up to 8 eV, the mean ε₂, smoothed by 0.1 eV, has a peak of 21 at 3.1 eV.", "Light of 589 nm lies above the direct gap, so the index there is the real part of a complex one, which we haven't tested and which can change fast with the wavelength. The mean index rises by 0.6056 from 656 to 486 nm, for an Abbe number of 5.9, which doesn't count, since the crystal absorbs at or near those wavelengths.", "Sunlight (AM1.5G) offers 57.2 mA/cm² above the band gap of 0.76 eV, of which a film 500 nm thick on a mirror, with no reflection at its front, absorbs 25.1 by direct transitions. With only the radiative loss of a perfect absorber with that gap, a film's efficiency would be 10.5%. With so indirect a gap a real film also absorbs with a phonon's help, as silicon does, and could be far more efficient.", "With Tl and Bi, spin–orbit coupling could lower the edge by anything from almost nothing to about 1.2 eV, and no value from this spectrum is corrected for that. If p, d or f levels of Tl, Bi and Te form a band edge, spin–orbit coupling mixes them, which can brighten a weak or forbidden transition, though not one that parity forbids, and can shrink the spread between polarisations. The 4f electrons of Ho are held in the core, so every transition from or to them is missing, and the real crystal can absorb light below these onsets.", "Spin–orbit coupling, which is left out, may take much of so narrow a gap or invert it, which would make this spectrum's edge false.", "The onsets share the error of HSE06's gap. We have no test on a narrow gap among heavy atoms with 4f electrons in the core, and in our tests on 56 compounds of Tl, Pb or Bi, HSE06 without spin–orbit coupling missed the measured gap by 0.5 eV on average, and was usually too wide.", "The remaining notes are on the crystal's structure and ground state.", "A further run in VASP shows that spin–orbit coupling may open, close or invert a gap in the ground state."]}, "run_times": {"this_property": ["Our DFT code, HSE06 single point with band energies (12 atoms, 36 k-points, bands at 2 k-points): 2.3 min on 32 vCPUs (Intel Xeon).", "Our DFT code, r²SCAN+rVV10 single point with independent-particle optics (12 atoms, 100 k-points, 167 bands, k·p interpolation between the k-points): 1.8 min on 16 vCPUs (Intel Xeon).", "Our DFT code, r²SCAN+rVV10 single point with independent-particle optics (12 atoms, 100 k-points, 1 k-point for the optics, 31 empty bands): 26 s on 16 vCPUs (Intel Xeon).", "Together these used 1.8 vCPU-hours."]}}